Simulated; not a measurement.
{"formula": "C15H10BrClO3", "space_group": "P-1", "property": "orbital make-up of the electronic states", "method": {"name": "r²SCAN+rVV10, with Löwdin's projections of the states", "program": "our DFT code", "known_error": "In our tests on 61 crystals, our DFT code and VASP agreed within 0.05 eV on a centre and 1 point on a share nine times in ten, but another choice of orbitals often changes a share by 10 to 60% of itself, and typically moves a centre by 0.1 eV, or by 0.3 for an early metal's d and 0.7 for a metal's p."}, "notes": ["Our DFT code projects the states on free atoms' orbitals, made orthogonal by Löwdin's method, and our own script averages over energy, so counts and shares are approximate.", "A shell's centre is the mean energy of the middle 80% of its filled states, over all its element's atoms, and its marks are the means around their 10% and 90% points. Its count includes its share of the bonds, so a formally empty shell has one too.", "What a shell has below the lowest energy that is counted, as in the 2s bands of N, O and F, is left out, so its count can be short.", "Energies are from the valence-band top, and states are counted down to −12 eV. A shell may have gaps between its marks, so its centre is a mean and needn't be a level. Weight in a distant band can pull a mark far out, and the centre too.", "The shares of the highest filled and the lowest empty state are means over any states that are degenerate with them. Those within 0.3 eV can differ, since a flatter band nearby can outweigh that state.", "The rest of the states lies in shells that aren't named, such as most elements' outer s, or in no orbital, as between the atoms.", "These states are calculated without spin–orbit coupling, which would split Br 4p.", "The remaining notes are on the crystal's structure and ground state.", "In a crystal of molecules, the gap in r²SCAN+rVV10 was typically 35 to 45% narrower than by G₀W₀ in our tests."], "values": {"filled_shells": {"C 2p": {"electrons_per_atom": 2.7, "centre_eV": -4.64, "lower_mark_eV": -9.1, "upper_mark_eV": -0.7}, "H 1s": {"electrons_per_atom": 0.7, "centre_eV": -5.42, "lower_mark_eV": -9.3, "upper_mark_eV": -2.8}, "O 2p": {"electrons_per_atom": 4.5, "centre_eV": -3.38, "lower_mark_eV": -7.3, "upper_mark_eV": -0.4}, "Br 4p": {"electrons_per_atom": 5.0, "centre_eV": -2.0, "lower_mark_eV": -5.2, "upper_mark_eV": -0.4}, "Cl 3p": {"electrons_per_atom": 5.1, "centre_eV": -2.93, "lower_mark_eV": -6.3, "upper_mark_eV": -1.2}}, "shares_within_0.3_eV_of_the_valence_band_top_percent": {"C 2p": 44, "O 2p": 38, "Br 4p": 13, "Cl 3p": 2, "H 1s": 1, "the rest": 2}, "shares_within_0.3_eV_of_the_conduction_band_bottom_percent": {"C 2p": 72, "O 2p": 19, "H 1s": 3, "Cl 3p": 2, "the rest": 4}, "shares_of_the_highest_filled_state_percent": {"O 2p": 51, "C 2p": 38, "Br 4p": 6, "H 1s": 1, "the rest": 3}, "shares_of_the_lowest_empty_state_percent": {"C 2p": 73, "O 2p": 18, "H 1s": 3, "Cl 3p": 2, "the rest": 4}}, "structure": {"cell": {"a": 6.609, "b": 9.875, "c": 10.647, "alpha": 90.85, "beta": 107.23, "gamma": 92.78}, "sites": [["C", "2i", 0.0056, 0.4566, 0.1757], ["C", "2i", 0.021, 0.0787, 0.6854], ["C", "2i", 0.0468, 0.7629, 1.001], ["C", "2i", 0.082, 0.2576, 0.4978], ["C", "2i", 0.0927, 0.7359, 0.4551], ["C", "2i", 0.1258, 0.8244, 0.3621], ["C", "2i", 0.1461, 0.2638, 0.0966], ["C", "2i", 0.1734, 0.374, 0.1847], ["C", "2i", 0.1868, 0.568, 0.9216], ["C", "2i", 0.1982, 0.0702, 0.64], ["C", "2i", 0.2088, 0.677, 0.0093], ["C", "2i", 0.2263, 0.1598, 0.5452], ["C", "2i", 0.3146, 0.1679, 0.1044], ["C", "2i", 0.3308, 0.8745, 0.7941], ["C", "2i", 0.3607, 0.9702, 0.6898], ["H", "2i", -0.0061, 0.0096, 0.7578], ["H", "2i", 0.0242, 0.5421, 0.2441], ["H", "2i", 0.0675, 0.8509, 0.066], ["H", "2i", 0.103, 0.3279, 0.425], ["H", "2i", 0.1817, 0.8136, 0.7581], ["H", "2i", 0.265, 0.8194, 0.329], ["H", "2i", 0.3165, 0.503, 0.9286], ["H", "2i", 0.3241, 0.3936, 0.2597], ["H", "2i", 0.3613, 0.1503, 0.5082], ["H", "2i", 0.3313, 0.9327, 0.8825], ["O", "2i", 0.284, 0.0566, 0.0505], ["O", "2i", 0.4838, 0.0355, 0.3485], ["O", "2i", 0.4939, 0.7808, 0.8229], ["Br", "2i", 0.4691, 0.711, 0.1446], ["Cl", "2i", 0.2757, 0.6142, 0.5157]], "relaxed_in": "r²SCAN+rVV10", "starting_structure": "a measured one from the Crystallography Open Database"}, "ground_state": {"method": "r²SCAN+rVV10", "program": "our DFT code", "energy_above_hull_meV_per_atom": 251, "magnetic_order": "none"}, "run_times": {"this_property": ["Our DFT code, r²SCAN+rVV10 single point with density of states (60 atoms, 36 k-points, 324-point k-mesh for the density of states): 4.0 min on 16 vCPUs (Intel Xeon)."]}}